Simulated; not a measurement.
{"material": "amorphous Si₇₇C₁₅N₈ at 2.484 g/cm³", "family": "covalent amorphous films", "design": {"base": "Si", "second": "N", "second_percent": 8, "third": "C", "third_percent": 15, "fourth": null, "fourth_percent": 0, "packing": 101}, "nominal_atomic_percent": {"C": 15.0, "N": 8.0, "Si": 77.0}, "method": "One cell of this glass, which learned potentials quenched from the melt and DFT then relaxed. One cell's values scatter about the glass's. Springs hindered gas molecules from forming while it was hot, and where there is Si they also hinder any O from bonding to C or H. The density is an input. So fast a quench leaves far more dangling bonds than a real film has, and the composition may really crystallise or unmix. VASP then calculated the cells in r²SCAN+rVV10 at one k-point, without spin. A cell counts as relaxed if no force is over 0.15 eV/Å. A learned potential proposes how the ions follow a strain or a field, and directions in which it slides are pinned. That can leave one cell's modulus a fifth too high. The moduli are Voigt's averages, an upper bound. Neighbours are counted within 0.4 Å of the sum of their covalent radii but not across four-membered rings, and their means are over the atoms other than hydrogen. The mean bond length averages each kind of bond's median, and leaves out bonds to hydrogen. The formation energy is from the elements' crystals and molecules, whose runs had their own cutoff and k-meshes, with no correction. The electrons' responses are plain r²SCAN's. The spectrum is of independent electrons on a finer mesh, with the empty bands raised by HSE06's shift. The index is at 633 nm, from ε∞ in a finite field, with that spectrum's dispersion. A defect's absorption can pull a cell's index below √ε∞.", "check_against_measurements": {"summary": "Against measurements on deposited films, at their measured densities, this method's mean error, and its root-mean-square error in a change, were: Young's modulus 15% high and 31% (9 cases, and 4 with no value); index 31% high and 76% (10 cases, and 7 with no value); dielectric constant κ 4% low and 23% (13 cases, and 1 with no value). Over amorphous materials of all sorts, they were 1% high and 2% for 50 bond lengths, and 1% high and 13% for 53 coordination numbers. The index did no better than predicting no change. No formation energy or thermal conductivity was compared.", "properties": {"Young's modulus": {"bar": "missed, with an error in a change of 31%, against a bar of 22% and 143% for predicting no change", "least_change_taken_as_resolved": "37%"}, "dielectric constant κ": {"bar": "missed, with an error in a change of 23%, against a bar of 15% and 40% for predicting no change", "least_change_taken_as_resolved": "27%"}, "mean bond length": {"bar": "missed, with an error in a change of 2.7% among films, against a bar of 2% and 22% for predicting no change", "least_change_taken_as_resolved": "4%"}, "mean coordination number": {"bar": "missed, with an error in a change of 13% (15% among films), against a bar of 10% and 69% for predicting no change", "least_change_taken_as_resolved": "17%"}}, "failed": {"refractive index": "an error in a change of 76%, against a bar of 3.5% and 18% for predicting no change"}}, "atoms_in_the_cell": {"C": 15, "N": 8, "Si": 77}, "density_g_per_cm3": 2.484, "youngs_modulus_gpa": 147.816, "mean_coordination": 3.84, "mean_bond_length_angstrom": 2.159, "formation_energy_ev_per_atom": 0.102, "pressure_gpa": -4.522, "bulk_modulus_gpa": 80.216, "shear_modulus_gpa": 61.958, "hse06_gap_between_levels_at_gamma_ev": 0.531, "failures": ["It gave no response to a field. Its ε∞ was very uneven or far too large, as a level in the gap can make it, and is left out."], "structure_from_the_learned_potential": {"cubic_cell_side_angstrom": 11.795, "positions_angstrom": {"C": [[7.496, 3.819, 2.464], [8.805, 9.722, 10.55], [8.213, 6.547, 10.938], [5.565, 5.91, 0.847], [5.841, 10.644, 10.005], [4.605, 3.016, 1.319], [10.043, 4.357, 9.593], [3.985, 7.88, 10.752], [8.192, 6.867, 2.2], [10.736, 7.71, 0.516], [9.195, 1.627, 1.079], [5.605, 5.636, 9.526], [9.929, 4.696, 0.776], [7.26, 3.611, 11.184], [2.796, 5.532, 2.394]], "N": [[2.177, 2.227, 11.594], [4.565, 2.816, 10.09], [6.525, 8.631, 0.266], [2.593, 2.634, 3.714], [3.06, 4.976, 11.203], [6.589, 8.242, 9.263], [8.211, 6.145, 7.965], [4.732, 4.318, 4.2]], "Si": [[4.34, 1.751, 8.649], [2.866, 8.975, 0.053], [5.413, 2.931, 5.088], [6.11, 2.796, 7.453], [9.114, 7.47, 7.128], [8.68, 0.613, 2.643], [3.372, 1.76, 5.08], [6.224, 4.043, 1.035], [4.696, 6.284, 7.929], [10.181, 7.78, 4.929], [10.109, 10.127, 5.886], [6.68, 9.187, 4.882], [9.562, 7.941, 10.802], [4.325, 11.138, 8.951], [5.398, 5.962, 4.241], [9.121, 2.323, 5.223], [8.89, 4.77, 11.033], [8.38, 8.292, 3.473], [7.108, 7.022, 0.651], [9.183, 1.247, 9.383], [0.443, 10.832, 9.346], [1.773, 8.618, 6.992], [3.587, 3.199, 11.482], [2.643, 2.541, 7.195], [11.528, 5.432, 9.198], [0.497, 8.405, 3.641], [0.889, 8.565, 9.389], [7.597, 5.492, 3.378], [11.465, 4.915, 6.881], [7.205, 6.631, 9.357], [4.786, 0.934, 1.399], [1.546, 6.275, 6.121], [1.804, 5.577, 0.755], [5.993, 3.795, 9.673], [10.119, 11.12, 10.393], [2.58, 0.643, 0.51], [5.205, 10.726, 3.278], [10.972, 2.697, 9.42], [10.07, 0.306, 4.594], [3.606, 3.829, 2.915], [7.427, 9.791, 9.156], [11.041, 5.731, 3.657], [0.281, 2.641, 7.28], [8.969, 10.128, 2.174], [1.522, 6.274, 3.705], [3.867, 9.687, 6.76], [3.027, 7.502, 9.15], [7.29, 2.378, 3.719], [8.065, 9.589, 6.849], [2.09, 5.349, 9.58], [3.765, 9.08, 2.217], [10.806, 0.703, 0.497], [1.951, 10.21, 3.392], [0.375, 10.622, 6.941], [4.571, 6.108, 11.056], [11.727, 4.172, 0.992], [10.737, 7.567, 8.84], [7.672, 9.978, 0.307], [11.1, 9.14, 1.709], [0.439, 2.425, 11.4], [5.201, 7.66, 5.982], [7.946, 1.797, 11.327], [0.823, 7.68, 11.768], [5.592, 8.83, 10.588], [2.522, 10.925, 10.519], [0.837, 0.138, 2.054], [9.223, 4.68, 7.915], [6.331, 0.026, 11.517], [0.95, 1.981, 3.599], [4.378, 6.663, 2.262], [0.296, 0.902, 5.643], [10.754, 3.398, 3.734], [9.262, 3.352, 1.889], [8.398, 2.475, 7.438], [3.523, 11.174, 4.88], [2.964, 4.842, 7.421], [9.965, 6.359, 1.646]]}}, "structure_relaxed_by_dft": {"cubic_cell_side_angstrom": 11.795, "positions_angstrom": {"C": [[7.48, 3.799, 2.466], [8.798, 9.734, 10.559], [8.222, 6.569, 10.957], [5.575, 5.898, 0.86], [5.823, 10.639, 10.029], [4.603, 3.005, 1.316], [10.053, 4.374, 9.585], [3.973, 7.864, 10.826], [8.177, 6.86, 2.237], [10.747, 7.748, 0.572], [9.182, 1.62, 1.047], [5.6, 5.656, 9.543], [9.914, 4.719, 0.784], [7.263, 3.631, 11.164], [2.838, 5.492, 2.421]], "N": [[2.169, 2.211, 11.578], [4.562, 2.799, 10.095], [6.533, 8.639, 0.295], [2.626, 2.609, 3.693], [3.06, 4.961, 11.229], [6.569, 8.243, 9.282], [8.217, 6.158, 7.986], [4.759, 4.298, 4.215]], "Si": [[4.33, 1.73, 8.651], [2.734, 8.937, 11.793], [5.411, 2.906, 5.103], [6.109, 2.787, 7.454], [9.16, 7.485, 7.19], [8.661, 0.641, 2.64], [3.361, 1.76, 5.1], [6.232, 4.042, 1.045], [4.683, 6.361, 7.971], [10.207, 7.765, 4.967], [10.073, 10.179, 5.84], [6.713, 9.148, 4.935], [9.57, 7.965, 10.836], [4.309, 11.113, 8.953], [5.474, 5.937, 4.222], [9.135, 2.324, 5.189], [8.895, 4.793, 11.03], [8.394, 8.268, 3.5], [7.113, 7.018, 0.687], [9.171, 1.248, 9.362], [0.428, 10.884, 9.233], [1.658, 8.692, 6.696], [3.581, 3.186, 11.486], [2.655, 2.572, 7.204], [11.536, 5.473, 9.194], [0.543, 8.385, 3.7], [1.003, 8.649, 8.953], [7.769, 5.424, 3.534], [11.47, 4.948, 6.868], [7.208, 6.639, 9.383], [4.759, 0.906, 1.37], [1.563, 6.262, 6.09], [1.819, 5.53, 0.829], [5.983, 3.81, 9.672], [10.115, 11.119, 10.35], [2.559, 0.605, 0.462], [5.106, 10.763, 3.213], [10.972, 2.701, 9.433], [10.126, 0.324, 4.537], [3.653, 3.805, 2.913], [7.412, 9.785, 9.175], [11.041, 5.692, 3.689], [0.29, 2.687, 7.287], [8.912, 10.142, 2.226], [1.541, 6.226, 3.7], [3.81, 9.663, 6.712], [3.001, 7.49, 9.251], [7.28, 2.362, 3.716], [8.088, 9.607, 6.888], [2.083, 5.361, 9.614], [3.703, 9.073, 2.15], [10.804, 0.706, 0.458], [1.962, 10.224, 3.381], [0.353, 10.71, 6.836], [4.578, 6.105, 11.1], [11.711, 4.175, 1.032], [10.784, 7.61, 8.916], [7.678, 9.991, 0.31], [10.989, 9.074, 1.891], [0.43, 2.433, 11.421], [5.22, 7.626, 5.976], [7.927, 1.809, 11.297], [0.823, 7.52, 0.116], [5.577, 8.821, 10.625], [2.462, 10.898, 10.464], [0.84, 0.13, 2.023], [9.221, 4.68, 7.907], [6.327, 0.034, 11.523], [0.983, 1.966, 3.561], [4.406, 6.656, 2.286], [0.329, 0.968, 5.606], [10.794, 3.363, 3.668], [9.24, 3.352, 1.874], [8.4, 2.465, 7.415], [3.51, 11.197, 4.885], [2.993, 4.864, 7.44], [9.941, 6.364, 1.702]]}}, "run_times": ["melt and quenches on learned NEPs in LAMMPS, and an anneal on PET-MAD-S 1.6, 6 runs (100 atoms): 4,718 to 4,993 s each on 4 vCPUs (AMD EPYC).", "r²SCAN+rVV10 relaxation in VASP, 6 runs (100 atoms): 425 to 2,288 s each on 16 vCPUs (AMD EPYC, Intel Xeon).", "r²SCAN response to a field in VASP, 4 runs (100 atoms): 1,992 to 3,637 s each on 16 vCPUs (AMD EPYC).", "r²SCAN+rVV10 force constants in VASP, 4 runs (100 atoms): 725 to 1,341 s each on 16 vCPUs (AMD EPYC).", "r²SCAN+rVV10 elastic constants in VASP, 6 runs (100 atoms): 884 to 1,298 s each on 16 vCPUs (AMD EPYC, Intel Xeon).", "HSE06 levels in VASP, 4 runs (100 atoms): 106 to 172 s each on 16 vCPUs (AMD EPYC, Intel Xeon).", "r²SCAN optical spectrum in VASP, 4 runs (100 atoms): 484 to 818 s each on 16 vCPUs (AMD EPYC, Intel Xeon)."]}